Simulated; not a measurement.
{"formula": "Y4CoAg", "space_group": "F-43m", "property": "orbital make-up of the electronic states", "method": {"name": "r²SCAN, with Löwdin's projections of the states", "program": "our DFT code", "known_error": "In our tests on 61 crystals, our DFT code and VASP agreed within 0.05 eV on a centre and 1 point on a share nine times in ten, but another choice of orbitals often changes a share by 10 to 60% of itself, and typically moves a centre by 0.1 eV, or by 0.3 for an early metal's d and 0.7 for a metal's p."}, "notes": ["Our DFT code projects the states on free atoms' orbitals, made orthogonal by Löwdin's method, and our own script averages over energy, so counts and shares are approximate.", "A shell's centre is the mean energy of the middle 80% of its filled states, over all its element's atoms, and its marks are the means around their 10% and 90% points. Its count includes its share of the bonds, so a formally empty shell has one too.", "Energies are from the Fermi level, and states are counted down to −12 eV, or −17 for Y 4d. A shell may have gaps between its marks, so its centre is a mean and needn't be a level. Weight in a distant band can pull a mark far out, and the centre too.", "Densities of states are of both spins, and are converged to about 5%, except beside narrow peaks and in dips. Those at the Fermi level are averaged over about 0.1 eV, so beside a steep edge they take in its tail.", "The rest of the states lies in shells that aren't named, such as most elements' outer s, or in no orbital, as between the atoms. Most metals' empty p shells aren't projected on, so their neighbours' counts and shares take in part of that weight.", "The d shell of Y is wide enough to take in part of the neighbours' states, so its weight in the filled states and at the Fermi level can be too high.", "The remaining notes are on the crystal's structure and ground state.", "r²SCAN puts the magnetic metals Cr, Fe and Co too low in energy beside many of their compounds, so one that has been made can seem unstable, most of all where that element is among its competing phases."], "values": {"filled_shells": {"Y 4d": {"electrons_per_atom": 2.1, "centre_eV": -1.29, "lower_mark_eV": -3.1, "upper_mark_eV": -0.1}, "Co 3d": {"electrons_per_atom": 8.0, "centre_eV": -1.37, "lower_mark_eV": -1.9, "upper_mark_eV": -0.7}, "Ag 4d": {"electrons_per_atom": 9.8, "centre_eV": -4.89, "lower_mark_eV": -5.4, "upper_mark_eV": -4.4}}, "states_at_the_fermi_level_per_eV_per_atom": 1.04, "mean_states_per_eV_per_atom_in_ranges_from_the_fermi_level": {"−1.5 to 0 eV": 1.21, "−0.3 to 0 eV": 1.27, "0 to 0.3 eV": 0.77, "0 to 1.5 eV": 1.01}, "shares_at_the_fermi_level_percent": {"Y 4d": 73, "Co 3d": 9, "Ag 4d": 1, "the rest": 17}, "states_at_the_fermi_level_per_eV_per_atom_of_its_element": {"Y 4d": 1.14, "Co 3d": 0.55, "Ag 4d": 0.043}}, "structure": {"cell": {"a": 13.33}, "sites": [["Y", "16e", 0.0982, 0.0982, 0.0982], ["Y", "24f", 0.312, 0, 0], ["Y", "24g", 0.5617, 0.25, 0.25], ["Co", "16e", 0.891, 0.891, 0.891], ["Ag", "16e", 0.3302, 0.3302, 0.3302]], "relaxed_in": "r²SCAN", "starting_structure": "a calculated one from the Alexandria database"}, "ground_state": {"method": "r²SCAN", "program": "our DFT code", "energy_above_hull_meV_per_atom": 21, "magnetic_order": "none"}, "notes_on_the_results": {"notes": ["Within 1.5 eV of the Fermi level the density of states, per eV and atom and averaged over about 0.1 eV, is highest (1.95) at the lower end of that range. Within 1.5 eV of the Fermi level it is lowest (0.58) at −0.75 eV."]}, "run_times": {"this_property": ["Our DFT code, r²SCAN single point with density of states (24 atoms, 5×5×5 k-mesh, 9×9×9 k-mesh for the density of states): 2.0 min on 16 vCPUs (Intel Xeon)."]}}